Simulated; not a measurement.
{"formula": "La5Ni2Zn", "space_group": "I4/mcm", "property": "Bader charges", "method": {"name": "r²SCAN, with Bader's analysis of the density", "program": "our DFT code", "known_error": "In our tests on over 100 crystals, our DFT code's and VASP's mean charges of an element differed by 0.01 e in the median, and by about 0.3 e at most, in perchlorates, where our DFT code's match a calculation with all the electrons."}, "notes": ["A Bader charge is not an oxidation state: in a salt it's usually smaller, and in an alloy it also counts how the atoms share the space.", "Our own script averages the atoms' charges, and gives any maximum of the density on a bond between two like atoms of a non-metal or metalloid to those atoms.", "Electrons between the atoms, as in an electride, count as an atom's unless the density has a maximum there."], "caution": "The crystal's structure or ground state is in some doubt; see the notes after the results.", "values": {"mean_charges_e": {"La": 0.88, "Ni": -1.43, "Zn": -1.51}, "mean_basin_volumes_Å3": {"La": 27.4, "Ni": 23.7, "Zn": 31.6}}, "structure": {"cell": {"a": 8.078, "c": 13.236}, "sites": [["La", "4c", 0, 0, 0], ["La", "16l", 0.1596, 0.6596, 0.1393], ["Ni", "8h", 0.3825, 0.8825, 0], ["Zn", "4a", 0, 0, 0.25]], "relaxed_in": "r²SCAN", "starting_structure": "a calculated one from the Alexandria database"}, "ground_state": {"method": "r²SCAN", "program": "our DFT code", "energy_above_hull_meV_per_atom": 28, "magnetic_order": "ferromagnetic"}, "notes_on_the_results": {"notes": ["The remaining notes are on the crystal's structure and ground state.", "DFT often gives a metal weak moments that the real one lacks, so this one's may not be real."]}, "run_times": {"this_property": ["Our DFT code, r²SCAN single point with Bader charges (16 atoms, 200 k-points, spin-polarised): 67 s on 16 vCPUs (Intel Xeon)."]}}